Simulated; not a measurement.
{"reaction": "MnCp(CO)2(OH2) → MnCp(CO)(OH2) + CO", "what": "Loss of CO from aquadicarbonyl(cyclopentadienyl)manganese as a neutral molecule, in the gas", "ligands": {"Cp": "cyclopentadienyl", "CO": "carbonyl", "OH2": "aqua"}, "about": "Each species is calculated as one uncharged molecule in vacuum, in its lowest form found, whatever its form in a real solid, liquid or vapour. Molecules are chosen to fill series, and some have never been made.", "series": ["Loss of CO from MnCp(CO)2Z (Z neutral) as a neutral molecule, in the gas"], "method": {"program": "The DFT code, in Gaussian basis sets, with all electrons and scalar relativity (X2C).", "structures": "Shapes, conformers and spins were searched with the learned potential OrbMol-v2. The lowest few of each spin were then relaxed in PBE0-D3(BJ), which also gave the harmonic vibrations. That used x2c-TZVPPall on C and H, and the energies' basis on other atoms.", "energies": "Single points on those structures, each with a search for lower electronic states, in x2c-TZVPPall (quadruple zeta from K on) with added diffuse functions, and with no counterpoise correction. Open shells are unrestricted, and so is a singlet where that lowers it. Each species has the spin that is lowest in ωB97M-V, which is the main method. ωB97M(2) is a double hybrid. Its second-order term can fail badly for a partly filled d shell, above all in the first row.", "CCSD(T)": "On restricted Hartree–Fock orbitals, in x2c-TZVPPall, plus MP2's change on going to x2c-QZVPPall with added diffuse functions. Hf to Hg instead have cc-pwCVTZ-PP and cc-pwCVQZ-PP, with core potentials. The valence is correlated, with any shells just under it, and the rest is frozen. It isn't extrapolated to a complete basis.", "thermal_terms": "An ideal gas at 1 bar, of rigid rotors with PBE0-D3(BJ)'s unscaled harmonic vibrations. The entropy of modes under about 100 cm⁻¹ is damped by Grimme's formula. Only one conformer counts, so entropies and free energies of floppy molecules are rough. All the methods share these terms, and the spin–orbit shift.", "charges_and_bond_orders": "Intrinsic charges and spin populations come from the DFT code's own form of intrinsic atomic orbitals, and bond orders are Wiberg–Mayer indices in similar orbitals.", "spin_orbit_coupling": "Only degenerate radicals' first-order lowering is counted, from their PBE0 orbitals, or for a free atom from the DFT code's built-in PBE atom."}, "check_against_measurements": "On 25 measured binding enthalpies of neutral ligands (mostly CO on transition metals, and amines and ethers on group 13), ωB97M-V is off by a mean of 13 kJ/mol (12%), and misses the marks that were set beforehand. Its changes between like molecules are 52% off, and 23 of the 27 clear ones have the right sign. The other methods' mean errors are PBE0-D3(BJ) 14% (a miss), r²SCAN-D4 17% (a miss), ωB97M(2) 27% (a miss), CCSD(T) 9.9% on 18. CCSD(T)'s leaves out 2 cases with a free Cu atom or opposed spins, withheld by a rule made after this check showed that such values can be far off.", "check_of_the_search": "Of 139 random reactions that were searched again, with 2.5 times the effort and other random starts, 0 of 263 species and 2 of 32 saddles came out over 4 kJ/mol lower. The largest fall in a barrier was 41 kJ/mol (13%). The reaction enthalpies moved by a mean of 0.1 kJ/mol (0.04%). That leaves out 1 whose repeat hadn't ended.", "doubts": ["Some of these results are doubtful; see the notes after them."], "products_less_reactants": {"enthalpy_at_298_K_kJ_per_mol": {"ωB97M-V": 119.1, "PBE0-D3(BJ)": 128.9, "r²SCAN-D4": 216.4, "ωB97M(2)": 334.9, "CCSD(T)": 180.2}, "agreement": "The 5 values agree on its sign. They span 216 kJ/mol, or 181% of ωB97M-V's.", "its_parts_kJ_per_mol": {"ωB97M-V electronic energy": 134.1, "spin–orbit shift": 0.0, "PBE0-D3(BJ) zero-point energy": -23.8, "heating to 298 K": 8.8}, "PBE0-D3(BJ)_entropy_at_298_K_J_per_mol_K": 218, "ωB97M-V_Gibbs_energy_at_1_bar_kJ_per_mol": {"298 K": 54, "500 K": 10, "700 K": -34}, "D3(BJ)_dispersion's_part_of_PBE0's_value_kJ_per_mol": 9.2}, "the_broken_bond_in_PBE0-D3(BJ)": {"ligand": "CO", "distances_Å": {"Mn–C": 1.765}, "bond_order": 1.13, "relaxed_force_constant_N_per_m": 335, "ligand's_intrinsic_charge_e": -0.2, "ligand's_Bader_charge_e": -0.34, "electronic_energy_to_part_the_unrelaxed_fragments_kJ_per_mol": 255, "their_relaxation_afterwards_kJ_per_mol": {"the rest": -106, "the ligand": -5}}, "ceilings_on_the_rate": {"method": "A rough ceiling, as no path was searched: the equilibrium constant, times the rate at which the two products would rejoin if every collision of hard spheres 5 Å across did so, and at most kT/h. A barrier to rejoining, a change of spin or the need to line up makes the real rate lower, perhaps by powers of ten. It's the forward rate alone, in the high-pressure limit, so a small molecule at a reactor's pressure can be far slower, and a surface far faster. The rates aren't checked against measurements, and an error of 10 kJ/mol changes one 8-fold at 300 °C. The methods share their entropies, whose error can be tenfold too, and isn't in the spread.", "200 °C": {"log10_of_the_rate_per_s": {"ωB97M-V": 8.2, "PBE0-D3(BJ)": 7.1, "r²SCAN-D4": -2.6, "ωB97M(2)": -15.7, "CCSD(T)": 1.4}, "spread_across_methods_in_powers_of_ten": 23.8, "in_ωB97M-V": {"set_by": "the products' parting", "ΔH_kJ_per_mol": 120, "log10_of_the_prefactor_of_exp(−ΔH/RT)_per_s": 21.5}}, "300 °C": {"log10_of_the_rate_per_s": {"ωB97M-V": 10.4, "PBE0-D3(BJ)": 9.5, "r²SCAN-D4": 1.6, "ωB97M(2)": -9.2, "CCSD(T)": 4.9}, "spread_across_methods_in_powers_of_ten": 19.7, "in_ωB97M-V": {"set_by": "the products' parting", "ΔH_kJ_per_mol": 120, "log10_of_the_prefactor_of_exp(−ΔH/RT)_per_s": 21.4}}, "400 °C": {"log10_of_the_rate_per_s": {"ωB97M-V": 12.0, "PBE0-D3(BJ)": 11.3, "r²SCAN-D4": 4.5, "ωB97M(2)": -4.7, "CCSD(T)": 7.3}, "spread_across_methods_in_powers_of_ten": 16.8, "in_ωB97M-V": {"set_by": "the products' parting", "ΔH_kJ_per_mol": 120, "log10_of_the_prefactor_of_exp(−ΔH/RT)_per_s": 21.3}}}, "species": [{"species": "MnCp(CO)2(OH2)", "name": "aquadicarbonyl(cyclopentadienyl)manganese", "formula": "C7H7MnO3", "spin": "singlet", "spins_tried": ["singlet", "triplet", "quintet"], "starts_relaxed": {"by the learned potential": 72, "by DFT, until clearly higher": 8}, "in_PBE0-D3(BJ)": {"bonds_to_the_centre": [{"ligand": "Cp", "count": 1, "binds": "by 5 of its 5 possible donor atoms", "distances_Å": {"Mn–C": [2.097, 2.097, 2.145, 2.145, 2.163]}, "sum_of_those_bonds'_orders": 1.34, "ligand's_intrinsic_charge_e": -0.36}, {"ligand": "CO", "count": 2, "distances_Å": {"Mn–C": 1.765}, "bond_order": 1.13, "relaxed_force_constant_N_per_m": 335, "ligand's_intrinsic_charge_e": -0.2}, {"ligand": "OH2", "count": 1, "distances_Å": {"Mn–O": 2.122}, "bond_order": 0.26, "relaxed_force_constant_N_per_m": 90, "ligand's_intrinsic_charge_e": 0.14}], "angles_degrees": {"C–Mn–C": [92], "C–Mn–Cp": [123], "C–Mn–O": [96], "Cp–Mn–O": [120]}, "centre's_charge_e": {"intrinsic": 0.63, "Bader": 0.98}, "dipole_moment_D": 3.74, "highest_filled_level_eV": -5.79, "orbital_gap_eV": 4.6, "zero_point_energy_kJ_per_mol": 336.9, "entropy_at_298_K_J_per_mol_K": 437, "strongest_harmonic_infrared_bands_[cm⁻¹,km/mol]": [[494, 215], [1635, 94], [1998, 1159], [2057, 958], [3949, 109]], "atoms_Å": "Mn 0.000 0.000 0.000; C 1.513 1.375 -0.466; C 1.330 1.326 0.933; C 0.001 1.762 1.223; C -0.614 2.074 -0.007; C 0.299 1.843 -1.056; H 2.416 1.116 -0.995; H 2.070 1.022 1.656; H -0.442 1.853 2.202; H -1.645 2.370 -0.131; H 0.121 2.006 -2.107; C 0.286 -1.186 1.275; O 0.555 -1.917 2.124; C 0.610 -1.095 -1.242; O 1.095 -1.764 -2.046; O -2.051 -0.466 -0.277; H -2.155 -0.968 -1.087; H -2.339 -1.043 0.432"}}, {"species": "MnCp(CO)(OH2)", "name": "aqua(carbonyl)(cyclopentadienyl)manganese", "formula": "C6H7MnO2", "spin": "quintet", "⟨S²⟩_in_ωB97M-V": 6.376, "spins_tried": ["singlet", "triplet", "quintet"], "electronic_energies_of_other_low_spins_over_this_one_kJ_per_mol": {"triplet": {"ωB97M-V": 7.1, "PBE0-D3(BJ)": 14.4, "r²SCAN-D4": -22.9, "ωB97M(2)": -84.9}, "broken-symmetry singlet (a mixture of spins, with ⟨S²⟩ = 0.81 in ωB97M-V)": {"ωB97M-V": 40.5, "PBE0-D3(BJ)": 48.3, "r²SCAN-D4": -7.0, "ωB97M(2)": -72.7}}, "starts_relaxed": {"by the learned potential": 102, "by DFT, until clearly higher": 4}, "in_PBE0-D3(BJ)": {"bonds_to_the_centre": [{"ligand": "Cp", "count": 1, "binds": "by 5 of its 5 possible donor atoms", "distances_Å": {"Mn–C": [2.32, 2.332, 2.346, 2.372, 2.378]}, "sum_of_those_bonds'_orders": 0.6, "ligand's_intrinsic_charge_e": -0.72}, {"ligand": "CO", "count": 1, "distances_Å": {"Mn–C": 1.911}, "bond_order": 0.94, "relaxed_force_constant_N_per_m": 202, "ligand's_intrinsic_charge_e": -0.4}, {"ligand": "OH2", "count": 1, "distances_Å": {"Mn–O": 2.364}, "bond_order": 0.14, "relaxed_force_constant_N_per_m": 21, "ligand's_intrinsic_charge_e": 0.04}], "angles_degrees": {"C–Mn–Cp": [148], "C–Mn–O": [96], "Cp–Mn–O": [115]}, "centre's_charge_e": {"intrinsic": 1.08, "Bader": 1.13}, "centre's_intrinsic_spin_population": 4.29, "dipole_moment_D": 4.07, "highest_filled_level_eV": -4.22, "orbital_gap_eV": 2.57, "zero_point_energy_kJ_per_mol": 299.7, "entropy_at_298_K_J_per_mol_K": 458, "strongest_harmonic_infrared_bands_[cm⁻¹,km/mol]": [[255, 214], [788, 148], [1613, 117], [2014, 948], [3937, 64]], "atoms_Å": "Mn 0.000 0.000 0.000; C -1.995 -1.165 0.209; C -1.068 -2.027 -0.432; C -0.039 -2.327 0.489; C -0.314 -1.636 1.688; C -1.527 -0.926 1.521; H -2.918 -0.800 -0.219; H -1.153 -2.413 -1.437; H 0.817 -2.956 0.301; H 0.288 -1.659 2.584; H -2.014 -0.321 2.272; C 1.635 0.763 -0.629; O 2.656 1.166 -0.998; O -1.187 2.035 0.193; H -0.897 2.656 -0.480; H -2.145 2.002 0.146"}}, {"species": "CO", "name": "carbon monoxide", "formula": "CO", "smiles": "[C-]#[O+]", "spin": "singlet"}], "notes_on_the_results": {"doubts": ["ωB97M-V's reaction energy is 61 kJ/mol below CCSD(T)'s 195 (both electronic), so the main value is unsure.", "The reaction energy by ωB97M(2) lies 119 kJ/mol outside the range of ωB97M-V, PBE0-D3(BJ) and r²SCAN-D4. Either side may be wrong, as where one determinant describes a species badly.", "The methods disagree on the spin of MnCp(CO)(OH2): the triplet is lower in r²SCAN-D4 and ωB97M(2). Every value is for the quintet.", "The methods disagree on the spin of MnCp(CO)(OH2): the broken-symmetry singlet (a mixture of spins, with ⟨S²⟩ = 0.81 in ωB97M-V) is lower in r²SCAN-D4 and ωB97M(2). Every value is for the quintet.", "CCSD(T) is unsure for MnCp(CO)2(OH2), whose T1 diagnostic is 0.040.", "CCSD(T) is unsure for MnCp(CO)(OH2), whose T1 diagnostic is 0.045."]}, "run_times": ["search over shapes, conformers and spins, with the learned potential OrbMol-v2, 3 runs (2 to 18 atoms): 11 to 320 s each on 4 vCPUs (AMD EPYC, Intel Xeon).", "PBE0-D3(BJ) relaxations and vibrations, in the DFT code, 2 runs (16 to 18 atoms): 2,079 to 2,302 s each on 8 vCPUs (AMD EPYC).", "single points in four functionals, with PBE0's charges and bond orders, in the DFT code, 4 runs (16 to 18 atoms): 474 to 1,267 s each on 8 vCPUs (AMD EPYC).", "PBE0-D3(BJ) relaxations and vibrations, in the DFT code (2 atoms): 6 s on 4 vCPUs (AMD EPYC).", "single points in four functionals, with PBE0's charges and bond orders, in the DFT code (2 atoms): 9 s on 4 vCPUs (AMD EPYC).", "CCSD(T) in a triple-zeta basis, and MP2 in a quadruple-zeta one, in the DFT code, 2 runs (16 to 18 atoms): 996 to 3,688 s each on 32 vCPUs (AMD EPYC).", "CCSD(T) in a triple-zeta basis, and MP2 in a quadruple-zeta one, in the DFT code, in which at least one calculation stopped for want of memory (16 atoms): 936 s on 16 vCPUs (AMD EPYC).", "CCSD(T) in a triple-zeta basis, and MP2 in a quadruple-zeta one, in the DFT code (2 atoms): 3 s on 4 vCPUs (AMD EPYC).", "PBE0-D3(BJ) single points of the two unrelaxed fragments, in the DFT code (16 atoms): 20 s on 8 vCPUs (AMD EPYC)."]}